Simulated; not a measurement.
{"formula": "Cu3Au4Ga2", "space_group": "C2/m", "property": "optical response and colour of a metal", "method": {"name": "r²SCAN", "program": "dft", "known_error": "In our tests on 21 metals, its reflectance near 633 nm missed the measured one by 4 percentage points in the median, but by 19 to 28 in copper, TiN and AuAl₂, and in an earlier test by 38 in VN."}, "notes": ["The spectrum is that of independent particles, without local fields or spin–orbit coupling. The free electrons' damping isn't calculated, but taken as 0.1 eV. The transitions between bands are smeared by 0.1 eV, and their lifetimes, which would smooth peaks and dips, are left out.", "A reflectance is a flat surface's at normal incidence, and the colour is that of its mirror reflection in daylight. They and ε are means over polarisations. The film is free-standing and has that mean ε, and the sunlight is AM1.5G. The sphere is far smaller than the wavelength, and a value for a range is a mean over photon energy.", "r²SCAN puts the filled d bands of Cu and Au too high, so any transitions from them begin too low, in a true metal by some tenths of an eV.", "The lowest plasmon is taken as the first energy at which ε₁ rises through zero with an ε₂ under 2, or under 5 if that zero is sharp."], "values": {"unscreened_plasma_energy_of_free_electrons_eV": 7.74, "least_unscreened_plasma_energy_over_polarisations_eV": 7.03, "polarisation_of_plasmon_and_onset": "in the direction in which the crystal conducts best", "lowest_plasmon_eV": null, "interband_onset_eV": null, "reflectance_percent": {"450 nm": 54, "550 nm": 63, "633 nm": 73, "650 nm": 74}, "permittivity_at_633_nm": {"ε1": -12, "ε2": 9.8}, "interband_ε2": {"0.5 eV": 94, "0.75 eV": 36, "1 eV": 16, "1.25 eV": 10, "1.5 eV": 8.6, "2 eV": 8.9, "3 eV": 8.8, "5 eV": 6.1}, "plasmonic_quality_−ε1/ε2_at_633_nm": 1.3, "colour_CIELAB": {"L*": 84, "a*": 4, "b*": 9, "C*": 10}, "sunlight_absorbed_by_an_opaque_piece_percent": 23, "daylight_through_a_10_nm_film_percent": 37, "width_of_hyperbolic_range_eV": 0.0, "absorption_of_a_small_sphere_in_water_um2_per_um3": {"400 to 700 nm": 24, "700 to 1350 nm": 2.3}, "mean_interband_ε2_from_800_to_2500_nm": 27}, "structure": {"cell": {"a": 8.499, "b": 3.986, "c": 8.213, "beta": 103.87}, "sites": [["Cu", "2a", 0, 0, 0], ["Cu", "4i", 0.3378, 0, 0.4509], ["Au", "4i", 0.0168, 0, 0.3345], ["Au", "4i", 0.3385, 0, 0.1086], ["Ga", "4i", 0.3177, 0, 0.7627]], "relaxed_in": "r²SCAN", "starting_structure": "a calculated one from the Alexandria database"}, "ground_state": {"method": "r²SCAN", "program": "dft", "energy_above_hull_meV_per_atom": 45, "magnetic_order": "none"}, "notes_on_the_results": {"notes": ["The free electrons' plasma energy is 7.74 eV (8.4 at 15° from a, 7.7 along b and 7.0 at 29° from c). The plasmon is given for light polarised in the direction in which the crystal conducts best. That polarisation's ε₁ first rises through zero at 11.23 eV, but with an ε₂ of 2.3 that is too damped to count as a plasmon. With such a loss a zero counts only if its width is under a fifth of its energy, and this one's width is more than that energy. That polarisation has no plasmon up to 22 eV.", "For light polarised in the direction in which the crystal conducts best, the ε₂ of the transitions between bands is already over 1 at 0.3 eV, the lowest energy that is looked at, so no onset is given.", "At 633 nm, depending on the polarisation, the reflectance runs from 69 to 76%, a contrast of 7 points.", "The absorption of a small sphere of it in water has no strong, clear peak between 0.5 and 5 eV, but rises to 81 μm² per μm³ by 5 eV. The sphere's plasmon needs ε₁ near −3.5 and a small ε₂.", "The remaining notes are on the crystal's structure and ground state.", "The crystal's relaxation began in space group P-1 with 9 atoms in the primitive cell, and ended within 0.03 Å of the higher symmetry of space group C2/m."]}, "run_times": {"this_property": ["r²SCAN single point with independent-particle optics (9 atoms, 486 k-points, 124 bands, k·p interpolation between the k-points): 2.3 min on 16 vCPUs (Intel Xeon)."]}}